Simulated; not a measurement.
{"material": "amorphous SiZrO₄ on GaN", "family": "amorphous insulators on GaN and silicon carbide", "design": {"channel": "GaN", "host": "Zr", "guest": "Si", "share": 0.5, "nitrogen": 0}, "what": "one periodic stack of amorphous SiZrO₄ and GaN(0001), with two interfaces", "formula": "Ga120Zr19H18N120O85Si19", "method": "Quenched from the melt with the learned potential PET-MAD, and partly relaxed in r²SCAN with the channel's inner planes held. The barriers use this stack's line-up, HSE06 edges for the channel, and dielectric-dependent PBE0 edges for the vibrating glass. The channel is two mirrored halves, whose backs are capped with hydrogen and face each other across a gap.", "check_against_measurements": {"summary": "Barriers for holes were compared with 18 photoemission values from three groups, mostly of simple oxides on GaN. A change of insulator within one group's values was 0.63 eV off, against 1.03 eV for predicting no change, but among the metal oxides alone it was hardly better than predicting no change. Barriers for electrons failed the same check (1.6 eV off, no better than no change), and oxynitrides, the interface's own dipole and the other properties are unchecked.", "properties": {"barrier for holes": {"bar": "missed, with an error in a change of 0.63 eV, where 0.5 was allowed and predicting no change gives 1.03", "least_change_taken_as_resolved": "0.65 eV"}}, "failed": {"barrier for electrons": "an error in a change of 1.63 eV, against a bar of 0.50 and 1.60 for predicting no change"}}, "known_limit": "Against 12 measured cases on GaN and SiC, ten of this method's conduction edges were within about 0.8 eV, as often high as low. MgO's was about 3 eV too low, and that of an oxide of Al and Ti 1.5 eV too high. So a change in the barrier for electrons between insulators was no better than predicting none.", "caveats": ["By our own rule, a cell is partly crystallised if its cations' strongest Bragg peak is over half a perfect crystal's. Glassy ones have 0.15 to 0.4 of it, and some lie between.", "The hybrid's gaps of these glasses can miss those of real films by about 2 eV either way. Silica's is 9.9 eV against a measured 8.9 (Afanas'ev and Stesmans, 2000), and MgO's barriers on GaN are 2.3 eV for holes and 0.1 for electrons, against a measured 1.2 and 2.8 (Supardan and colleagues, 2019)."], "against_photoemission": "This very pair wasn't compared. In the check's SiO₂ on GaN, the barrier for holes is within 0.1 eV of the median of 2 series of measurements (whose values span 1.2 eV). In the check's ZrO₂ on GaN, the insulator's conduction edge over the channel's valence edge is 0.32 eV below one group's measured value, and the barrier for holes is 0.75 eV above one group's measured value. This design may miss by another amount.", "quench_ps": 13.8, "partly_crystallised": false, "strongest_bragg_peak_of_the_cations": 0.214, "barriers_ev": {"electrons": 2.914, "holes": 1.241}, "r2scan_gap_at_one_k_point_ev": 1.909, "largest_force_left_ev_angstrom": 0.088, "structure_from_learned_potential": {"lattice_angstrom": [[9.567, 5.524, 0.0], [-9.567, 5.524, 0.0], [0.0, 0.0, 47.934]], "sites_fractional": [["Ga", 0.999, 0.5025, 0.5838], ["Ga", 0.1648, 0.8331, 0.5868], ["Ga", 0.9992, 0.0008, 0.5842], ["Ga", 0.1661, 0.3349, 0.5852], ["Ga", 0.3337, 0.6691, 0.5852], ["Ga", 0.3306, 0.1675, 0.5858], ["Ga", 0.4953, 0.4985, 0.5874], ["Ga", 0.6658, 0.8363, 0.5865], ["Ga", 0.5001, 0.0027, 0.5858], ["Ga", 0.6636, 0.3344, 0.5817], ["Ga", 0.831, 0.6679, 0.5849], ["Ga", 0.8293, 0.1724, 0.5843], ["N", 0.1663, 0.669, 0.572], ["N", 0.3308, 0.9998, 0.5732], ["N", 0.1638, 0.1664, 0.5713], ["N", 0.3327, 0.5031, 0.5719], ["N", 0.5, 0.836, 0.572], ["N", 0.4967, 0.3344, 0.5714], ["N", 0.6632, 0.6668, 0.5735], ["N", 0.832, 0.0034, 0.5722], ["N", 0.6625, 0.167, 0.5706], ["N", 0.8326, 0.5034, 0.5705], ["N", 0.9987, 0.8328, 0.5721], ["N", 0.0, 0.3362, 0.572], ["Ga", 0.1672, 0.6675, 0.5313], ["Ga", 0.333, 0.0, 0.5319], ["Ga", 0.1665, 0.1667, 0.5311], ["Ga", 0.3336, 0.5006, 0.5315], ["Ga", 0.5002, 0.8338, 0.5315], ["Ga", 0.4987, 0.3337, 0.5311], ["Ga", 0.6655, 0.6663, 0.532], ["Ga", 0.8329, 0.0001, 0.5314], ["Ga", 0.6659, 0.1659, 0.5305], ["Ga", 0.8337, 0.5009, 0.5304], ["Ga", 0.0002, 0.8331, 0.5313], ["Ga", 0.0005, 0.3336, 0.5311], ["N", 0.0, 0.5, 0.5178], ["N", 0.1667, 0.8333, 0.5178], ["N", 0.0, 0.0, 0.5178], ["N", 0.1667, 0.3333, 0.5178], ["N", 0.3333, 0.6667, 0.5178], ["N", 0.3333, 0.1667, 0.5178], ["N", 0.5, 0.5, 0.5178], ["N", 0.6667, 0.8333, 0.5178], ["N", 0.5, 0.0, 0.5178], ["N", 0.6667, 0.3333, 0.5178], ["N", 0.8333, 0.6667, 0.5178], ["N", 0.8333, 0.1667, 0.5178], ["Ga", 0.0, 0.5, 0.477], ["Ga", 0.1667, 0.8333, 0.477], ["Ga", 0.0, 0.0, 0.477], ["Ga", 0.1667, 0.3333, 0.477], ["Ga", 0.3333, 0.6667, 0.477], ["Ga", 0.3333, 0.1667, 0.477], ["Ga", 0.5, 0.5, 0.477], ["Ga", 0.6667, 0.8333, 0.477], ["Ga", 0.5, 0.0, 0.477], ["Ga", 0.6667, 0.3333, 0.477], ["Ga", 0.8333, 0.6667, 0.477], ["Ga", 0.8333, 0.1667, 0.477], ["N", 0.1667, 0.6667, 0.4636], ["N", 0.3333, 1.0, 0.4636], ["N", 0.1667, 0.1667, 0.4636], ["N", 0.3333, 0.5, 0.4636], ["N", 0.5, 0.8333, 0.4636], ["N", 0.5, 0.3333, 0.4636], ["N", 0.6667, 0.6667, 0.4636], ["N", 0.8333, 1.0, 0.4636], ["N", 0.6667, 0.1667, 0.4636], ["N", 0.8333, 0.5, 0.4636], ["N", 0.0, 0.8333, 0.4636], ["N", 1.0, 0.3333, 0.4636], ["Ga", 0.1667, 0.6667, 0.4228], ["Ga", 0.3333, 1.0, 0.4228], ["Ga", 0.1667, 0.1667, 0.4228], ["Ga", 0.3333, 0.5, 0.4228], ["Ga", 0.5, 0.8333, 0.4228], ["Ga", 0.5, 0.3333, 0.4228], ["Ga", 0.6667, 0.6667, 0.4228], ["Ga", 0.8333, 1.0, 0.4228], ["Ga", 0.6667, 0.1667, 0.4228], ["Ga", 0.8333, 0.5, 0.4228], ["Ga", 0.0, 0.8333, 0.4228], ["Ga", 1.0, 0.3333, 0.4228], ["N", 0.0, 0.5, 0.4094], ["N", 0.1667, 0.8333, 0.4094], ["N", 0.0, 0.0, 0.4094], ["N", 0.1667, 0.3333, 0.4094], ["N", 0.3333, 0.6667, 0.4094], ["N", 0.3333, 0.1667, 0.4094], ["N", 0.5, 0.5, 0.4094], ["N", 0.6667, 0.8333, 0.4094], ["N", 0.5, 0.0, 0.4094], ["N", 0.6667, 0.3333, 0.4094], ["N", 0.8333, 0.6667, 0.4094], ["N", 0.8333, 0.1667, 0.4094], ["Ga", 0.0, 0.5, 0.3686], ["Ga", 0.1667, 0.8333, 0.3686], ["Ga", 0.0, 0.0, 0.3686], ["Ga", 0.1667, 0.3333, 0.3686], ["Ga", 0.3333, 0.6667, 0.3686], ["Ga", 0.3333, 0.1667, 0.3686], ["Ga", 0.5, 0.5, 0.3686], ["Ga", 0.6667, 0.8333, 0.3686], ["Ga", 0.5, 0.0, 0.3686], ["Ga", 0.6667, 0.3333, 0.3686], ["Ga", 0.8333, 0.6667, 0.3686], ["Ga", 0.8333, 0.1667, 0.3686], ["N", 0.1667, 0.6667, 0.3553], ["N", 0.3333, 1.0, 0.3553], ["N", 0.1667, 0.1667, 0.3553], ["N", 0.3333, 0.5, 0.3553], ["N", 0.5, 0.8333, 0.3553], ["N", 0.5, 0.3333, 0.3553], ["N", 0.6667, 0.6667, 0.3553], ["N", 0.8333, 1.0, 0.3553], ["N", 0.6667, 0.1667, 0.3553], ["N", 0.8333, 0.5, 0.3553], ["N", 0.0, 0.8333, 0.3553], ["N", 1.0, 0.3333, 0.3553], ["H", 0.3333, 1.0, 0.334], ["H", 0.1667, 0.1667, 0.334], ["H", 0.3333, 0.5, 0.334], ["H", 0.5, 0.8333, 0.334], ["H", 0.6667, 0.6667, 0.334], ["H", 0.6667, 0.1667, 0.334], ["H", 0.8333, 0.5, 0.334], ["H", 0.0, 0.8333, 0.334], ["H", 1.0, 0.3333, 0.334], ["Ga", 0.0003, 0.4992, 0.0061], ["Ga", 0.1671, 0.8347, 0.0004], ["Ga", 0.0035, 0.0024, 0.9995], ["Ga", 0.1718, 0.3336, 0.0004], ["Ga", 0.3363, 0.6678, 0.0001], ["Ga", 0.334, 0.1664, 0.0015], ["Ga", 0.5042, 0.5035, 0.9992], ["Ga", 0.6717, 0.8349, 0.0014], ["Ga", 0.4994, 0.9986, 0.0013], ["Ga", 0.6599, 0.3226, 0.9976], ["Ga", 0.8329, 0.6675, 0.9997], ["Ga", 0.8336, 0.1612, 0.9995], ["N", 0.1669, 0.6656, 0.0141], ["N", 0.3347, 0.9995, 0.0143], ["N", 0.1673, 0.1675, 0.0149], ["N", 0.3359, 0.5022, 0.0129], ["N", 0.503, 0.8341, 0.0135], ["N", 0.5028, 0.3357, 0.0127], ["N", 0.6683, 0.6672, 0.0147], ["N", 0.8376, 0.9993, 0.0142], ["N", 0.668, 0.1638, 0.0133], ["N", 0.8293, 0.4945, 0.0114], ["N", 0.0007, 0.8331, 0.0128], ["N", 0.0016, 0.332, 0.0124], ["Ga", 0.1682, 0.668, 0.055], ["Ga", 0.3337, 0.0003, 0.0546], ["Ga", 0.1664, 0.1662, 0.0546], ["Ga", 0.3343, 0.5004, 0.0538], ["Ga", 0.5009, 0.8337, 0.0543], ["Ga", 0.5006, 0.3342, 0.0536], ["Ga", 0.6665, 0.6666, 0.0545], ["Ga", 0.8343, 0.9997, 0.0543], ["Ga", 0.667, 0.1665, 0.054], ["Ga", 0.8307, 0.4991, 0.0541], ["Ga", 0.0, 0.8339, 0.0537], ["Ga", 0.0003, 0.3313, 0.0545], ["N", 0.0, 0.5, 0.0675], ["N", 0.1667, 0.8333, 0.0675], ["N", 0.0, 0.0, 0.0675], ["N", 0.1667, 0.3333, 0.0675], ["N", 0.3333, 0.6667, 0.0675], ["N", 0.3333, 0.1667, 0.0675], ["N", 0.5, 0.5, 0.0675], ["N", 0.6667, 0.8333, 0.0675], ["N", 0.5, 0.0, 0.0675], ["N", 0.6667, 0.3333, 0.0675], ["N", 0.8333, 0.6667, 0.0675], ["N", 0.8333, 0.1667, 0.0675], ["Ga", 0.0, 0.5, 0.1084], ["Ga", 0.1667, 0.8333, 0.1084], ["Ga", 0.0, 0.0, 0.1084], ["Ga", 0.1667, 0.3333, 0.1084], ["Ga", 0.3333, 0.6667, 0.1084], ["Ga", 0.3333, 0.1667, 0.1084], ["Ga", 0.5, 0.5, 0.1084], ["Ga", 0.6667, 0.8333, 0.1084], ["Ga", 0.5, 0.0, 0.1084], ["Ga", 0.6667, 0.3333, 0.1084], ["Ga", 0.8333, 0.6667, 0.1084], ["Ga", 0.8333, 0.1667, 0.1084], ["N", 0.1667, 0.6667, 0.1217], ["N", 0.3333, 1.0, 0.1217], ["N", 0.1667, 0.1667, 0.1217], ["N", 0.3333, 0.5, 0.1217], ["N", 0.5, 0.8333, 0.1217], ["N", 0.5, 0.3333, 0.1217], ["N", 0.6667, 0.6667, 0.1217], ["N", 0.8333, 1.0, 0.1217], ["N", 0.6667, 0.1667, 0.1217], ["N", 0.8333, 0.5, 0.1217], ["N", 0.0, 0.8333, 0.1217], ["N", 1.0, 0.3333, 0.1217], ["Ga", 0.1667, 0.6667, 0.1625], ["Ga", 0.3333, 1.0, 0.1625], ["Ga", 0.1667, 0.1667, 0.1625], ["Ga", 0.3333, 0.5, 0.1625], ["Ga", 0.5, 0.8333, 0.1625], ["Ga", 0.5, 0.3333, 0.1625], ["Ga", 0.6667, 0.6667, 0.1625], ["Ga", 0.8333, 1.0, 0.1625], ["Ga", 0.6667, 0.1667, 0.1625], ["Ga", 0.8333, 0.5, 0.1625], ["Ga", 0.0, 0.8333, 0.1625], ["Ga", 1.0, 0.3333, 0.1625], ["N", 0.0, 0.5, 0.1759], ["N", 0.1667, 0.8333, 0.1759], ["N", 0.0, 0.0, 0.1759], ["N", 0.1667, 0.3333, 0.1759], ["N", 0.3333, 0.6667, 0.1759], ["N", 0.3333, 0.1667, 0.1759], ["N", 0.5, 0.5, 0.1759], ["N", 0.6667, 0.8333, 0.1759], ["N", 0.5, 0.0, 0.1759], ["N", 0.6667, 0.3333, 0.1759], ["N", 0.8333, 0.6667, 0.1759], ["N", 0.8333, 0.1667, 0.1759], ["Ga", 0.0, 0.5, 0.2167], ["Ga", 0.1667, 0.8333, 0.2167], ["Ga", 0.0, 0.0, 0.2167], ["Ga", 0.1667, 0.3333, 0.2167], ["Ga", 0.3333, 0.6667, 0.2167], ["Ga", 0.3333, 0.1667, 0.2167], ["Ga", 0.5, 0.5, 0.2167], ["Ga", 0.6667, 0.8333, 0.2167], ["Ga", 0.5, 0.0, 0.2167], ["Ga", 0.6667, 0.3333, 0.2167], ["Ga", 0.8333, 0.6667, 0.2167], ["Ga", 0.8333, 0.1667, 0.2167], ["N", 0.1667, 0.6667, 0.2301], ["N", 0.3333, 1.0, 0.2301], ["N", 0.1667, 0.1667, 0.2301], ["N", 0.3333, 0.5, 0.2301], ["N", 0.5, 0.8333, 0.2301], ["N", 0.5, 0.3333, 0.2301], ["N", 0.6667, 0.6667, 0.2301], ["N", 0.8333, 1.0, 0.2301], ["N", 0.6667, 0.1667, 0.2301], ["N", 0.8333, 0.5, 0.2301], ["N", 0.0, 0.8333, 0.2301], ["N", 1.0, 0.3333, 0.2301], ["H", 0.3333, 1.0, 0.2514], ["H", 0.1667, 0.1667, 0.2514], ["H", 0.3333, 0.5, 0.2514], ["H", 0.5, 0.8333, 0.2514], ["H", 0.6667, 0.6667, 0.2514], ["H", 0.6667, 0.1667, 0.2514], ["H", 0.8333, 0.5, 0.2514], ["H", 0.0, 0.8333, 0.2514], ["H", 1.0, 0.3333, 0.2514], ["Si", 0.6776, 0.6765, 0.9508], ["Si", 0.4892, 0.4018, 0.8029], ["O", 0.805, 0.2077, 0.8043], ["O", 0.4938, 0.1507, 0.6688], ["O", 0.4669, 0.979, 0.9603], ["O", 0.9962, 0.2005, 0.6679], ["O", 0.5982, 0.5464, 0.8185], ["O", 0.8215, 0.0148, 0.7754], ["O", 0.8294, 0.131, 0.9629], ["O", 0.5314, 0.5463, 0.9619], ["Zr", 0.8054, 0.8261, 0.7704], ["Zr", 0.7757, 0.0023, 0.9316], ["O", 0.767, 0.259, 0.6958], ["O", 0.3389, 0.6986, 0.9625], ["O", 0.0132, 0.6851, 0.6735], ["O", 0.1643, 0.4038, 0.7681], ["O", 0.0769, 0.307, 0.8178], ["O", 0.6648, 0.1047, 0.9215], ["O", 0.6974, 0.3545, 0.6197], ["Zr", 0.2468, 0.4213, 0.9184], ["O", 0.1847, 0.332, 0.6229], ["Si", 0.1855, 0.3213, 0.7934], ["O", 0.31, 0.9035, 0.8685], ["O", 0.9282, 0.0585, 0.907], ["O", 0.8441, 0.8477, 0.7268], ["O", 0.5185, 0.0151, 0.6243], ["Zr", 0.4779, 0.6515, 0.7252], ["O", 0.6842, 0.0283, 0.6652], ["O", 0.8335, 0.66, 0.7709], ["Zr", 0.085, 0.9785, 0.7198], ["Si", 0.3177, 0.8221, 0.9501], ["O", 0.7937, 0.4394, 0.6642], ["O", 0.1397, 0.9886, 0.6761], ["O", 0.5409, 0.3904, 0.7719], ["O", 0.0345, 0.0384, 0.9617], ["O", 0.2021, 0.4124, 0.8782], ["Si", 0.3201, 0.3252, 0.6347], ["O", 0.1154, 0.8829, 0.9046], ["O", 0.8572, 0.8962, 0.6742], ["Zr", 0.0522, 0.4532, 0.88], ["O", 0.5998, 0.8695, 0.8984], ["O", 0.5868, 0.5561, 0.7289], ["O", 0.0092, 0.6143, 0.7333], ["O", 0.8194, 0.1829, 0.6225], ["Zr", 0.0091, 0.8464, 0.6512], ["O", 0.5912, 0.6649, 0.8663], ["O", 0.6912, 0.7102, 0.9176], ["Si", 0.5546, 0.1326, 0.9402], ["O", 0.7508, 0.4484, 0.7366], ["O", 0.7373, 0.8105, 0.822], ["O", 0.3028, 0.3052, 0.6689], ["Zr", 0.8654, 0.053, 0.6444], ["O", 0.2423, 0.9931, 0.8054], ["O", 0.8212, 0.055, 0.713], ["O", 0.9766, 0.9342, 0.8079], ["O", 0.4702, 0.2725, 0.8211], ["Zr", 0.1767, 0.6719, 0.6517], ["Si", 0.5872, 0.4189, 0.7393], ["Si", 0.7343, 0.0959, 0.779], ["O", 0.1978, 0.3216, 0.9624], ["O", 0.1859, 0.8236, 0.9632], ["Si", 0.8302, 0.4988, 0.6326], ["O", 0.3122, 0.1565, 0.9641], ["O", 0.6912, 0.8278, 0.9625], ["O", 0.6211, 0.2609, 0.9612], ["Si", 0.1837, 0.1696, 0.9519], ["O", 0.9813, 0.5167, 0.6226], ["O", 0.3494, 0.6972, 0.7481], ["Zr", 0.9328, 0.4844, 0.6974], ["O", 0.3425, 0.7948, 0.6726], ["O", 0.4224, 0.598, 0.9106], ["O", 0.3154, 0.5059, 0.7064], ["O", 0.8811, 0.0747, 0.8397], ["O", 0.3228, 0.1875, 0.6232], ["O", 0.093, 0.4951, 0.6767], ["Zr", 0.4463, 0.783, 0.7864], ["Si", 0.8852, 0.9329, 0.8346], ["O", 0.2047, 0.207, 0.9186], ["Zr", 0.0828, 0.0291, 0.8891], ["Si", 0.8792, 0.5572, 0.7575], ["Zr", 0.5085, 0.9984, 0.8878], ["O", 0.6668, 0.8534, 0.6248], ["O", 0.8097, 0.6671, 0.9622], ["Si", 0.8253, 0.1989, 0.7205], ["O", 0.3468, 0.4114, 0.8029], ["O", 0.9374, 0.8957, 0.8623], ["Si", 0.9147, 0.2281, 0.8285], ["O", 0.9853, 0.3373, 0.7209], ["O", 0.4508, 0.1088, 0.9147], ["O", 0.2394, 0.6918, 0.7949], ["O", 0.1519, 0.1781, 0.7162], ["O", 0.3116, 0.8158, 0.9162], ["O", 0.2731, 0.0166, 0.7207], ["O", 0.9772, 0.9739, 0.6228], ["Zr", 0.5113, 0.8614, 0.6476], ["O", 0.5708, 0.9892, 0.7862], ["O", 0.833, 0.6441, 0.6246], ["Zr", 0.1468, 0.3311, 0.694], ["Si", 0.1949, 0.8076, 0.8919], ["Zr", 0.1421, 0.5696, 0.7643], ["Si", 0.5906, 0.6745, 0.8326], ["Zr", 0.6743, 0.2034, 0.6542], ["O", 0.5475, 0.1024, 0.8548], ["Zr", 0.3555, 0.1663, 0.6913], ["O", 0.0555, 0.9274, 0.7613], ["O", 0.4716, 0.7048, 0.822], ["O", 0.5951, 0.7456, 0.7656], ["Zr", 0.3652, 0.0892, 0.8386], ["O", 0.2356, 0.1186, 0.8616], ["O", 0.7468, 0.1789, 0.7499], ["Si", 0.5699, 0.7076, 0.897], ["O", 0.9062, 0.3154, 0.8547], ["O", 0.9442, 0.496, 0.7793], ["O", 0.4625, 0.4663, 0.6249], ["O", 0.1647, 0.1704, 0.7851], ["Si", 0.1236, 0.0101, 0.79], ["O", 0.6071, 0.8019, 0.698], ["O", 0.0979, 0.6519, 0.8809], ["O", 0.4889, 0.2931, 0.7191], ["Si", 0.7741, 0.8977, 0.7024], ["O", 0.1443, 0.8182, 0.6258], ["O", 0.3352, 0.6963, 0.6234], ["O", 0.0784, 0.438, 0.9206]]}, "structure_after_r2scan": {"lattice_angstrom": [[9.567, 5.524, 0.0], [-9.567, 5.524, 0.0], [0.0, 0.0, 47.934]], "sites_fractional": [["Ga", 0.9991, 0.5015, 0.5838], ["Ga", 0.1649, 0.8326, 0.5867], ["Ga", 0.9991, 0.9999, 0.5844], ["Ga", 0.1669, 0.3341, 0.5853], ["Ga", 0.3338, 0.6684, 0.5851], ["Ga", 0.3308, 0.1666, 0.5855], ["Ga", 0.4954, 0.4972, 0.5872], ["Ga", 0.6654, 0.835, 0.5865], ["Ga", 0.5001, 0.0019, 0.5859], ["Ga", 0.6638, 0.3333, 0.5817], ["Ga", 0.8311, 0.6668, 0.5849], ["Ga", 0.8298, 0.1711, 0.5844], ["N", 0.1662, 0.6684, 0.5721], ["N", 0.331, 0.9989, 0.5731], ["N", 0.1637, 0.1655, 0.5713], ["N", 0.3333, 0.5026, 0.5718], ["N", 0.5002, 0.8356, 0.5719], ["N", 0.4973, 0.3336, 0.5713], ["N", 0.6634, 0.6659, 0.5735], ["N", 0.832, 0.0024, 0.5722], ["N", 0.6631, 0.1663, 0.5707], ["N", 0.8329, 0.5026, 0.5705], ["N", 0.9987, 0.832, 0.5722], ["N", 0.0006, 0.3356, 0.572], ["Ga", 0.1672, 0.6675, 0.5314], ["Ga", 0.3331, 0.9999, 0.5319], ["Ga", 0.1663, 0.1666, 0.5311], ["Ga", 0.3337, 0.5006, 0.5315], ["Ga", 0.5003, 0.8339, 0.5315], ["Ga", 0.4989, 0.3336, 0.5311], ["Ga", 0.6655, 0.6662, 0.532], ["Ga", 0.8329, 0.0, 0.5315], ["Ga", 0.6658, 0.1658, 0.5306], ["Ga", 0.8337, 0.5009, 0.5305], ["Ga", 0.0002, 0.8331, 0.5314], ["Ga", 0.0007, 0.3336, 0.5313], ["N", 0.0, 0.5, 0.5178], ["N", 0.1667, 0.8333, 0.5178], ["N", 0.0, 0.0, 0.5178], ["N", 0.1667, 0.3333, 0.5178], ["N", 0.3333, 0.6667, 0.5178], ["N", 0.3333, 0.1667, 0.5178], ["N", 0.5, 0.5, 0.5178], ["N", 0.6667, 0.8333, 0.5178], ["N", 0.5, 0.0, 0.5178], ["N", 0.6667, 0.3333, 0.5178], ["N", 0.8333, 0.6667, 0.5178], ["N", 0.8333, 0.1667, 0.5178], ["Ga", 0.0, 0.5, 0.477], ["Ga", 0.1667, 0.8333, 0.477], ["Ga", 0.0, 0.0, 0.477], ["Ga", 0.1667, 0.3333, 0.477], ["Ga", 0.3333, 0.6667, 0.477], ["Ga", 0.3333, 0.1667, 0.477], ["Ga", 0.5, 0.5, 0.477], ["Ga", 0.6667, 0.8333, 0.477], ["Ga", 0.5, 0.0, 0.477], ["Ga", 0.6667, 0.3333, 0.477], ["Ga", 0.8333, 0.6667, 0.477], ["Ga", 0.8333, 0.1667, 0.477], ["N", 0.1667, 0.6667, 0.4636], ["N", 0.3333, 1.0, 0.4636], ["N", 0.1667, 0.1667, 0.4636], ["N", 0.3333, 0.5, 0.4636], ["N", 0.5, 0.8333, 0.4636], ["N", 0.5, 0.3333, 0.4636], ["N", 0.6667, 0.6667, 0.4636], ["N", 0.8333, 1.0, 0.4636], ["N", 0.6667, 0.1667, 0.4636], ["N", 0.8333, 0.5, 0.4636], ["N", 0.0, 0.8333, 0.4636], ["N", 1.0, 0.3333, 0.4636], ["Ga", 0.1667, 0.6667, 0.4228], ["Ga", 0.3333, 1.0, 0.4228], ["Ga", 0.1667, 0.1667, 0.4228], ["Ga", 0.3333, 0.5, 0.4228], ["Ga", 0.5, 0.8333, 0.4228], ["Ga", 0.5, 0.3333, 0.4228], ["Ga", 0.6667, 0.6667, 0.4228], ["Ga", 0.8333, 1.0, 0.4228], ["Ga", 0.6667, 0.1667, 0.4228], ["Ga", 0.8333, 0.5, 0.4228], ["Ga", 0.0, 0.8333, 0.4228], ["Ga", 1.0, 0.3333, 0.4228], ["N", 0.0, 0.5, 0.4094], ["N", 0.1667, 0.8333, 0.4094], ["N", 0.0, 0.0, 0.4094], ["N", 0.1667, 0.3333, 0.4094], ["N", 0.3333, 0.6667, 0.4094], ["N", 0.3333, 0.1667, 0.4094], ["N", 0.5, 0.5, 0.4094], ["N", 0.6667, 0.8333, 0.4094], ["N", 0.5, 0.0, 0.4094], ["N", 0.6667, 0.3333, 0.4094], ["N", 0.8333, 0.6667, 0.4094], ["N", 0.8333, 0.1667, 0.4094], ["Ga", 0.0, 0.5, 0.3686], ["Ga", 0.1667, 0.8333, 0.3686], ["Ga", 0.0, 0.0, 0.3686], ["Ga", 0.1667, 0.3333, 0.3686], ["Ga", 0.3333, 0.6667, 0.3686], ["Ga", 0.3333, 0.1667, 0.3686], ["Ga", 0.5, 0.5, 0.3686], ["Ga", 0.6667, 0.8333, 0.3686], ["Ga", 0.5, 0.0, 0.3686], ["Ga", 0.6667, 0.3333, 0.3686], ["Ga", 0.8333, 0.6667, 0.3686], ["Ga", 0.8333, 0.1667, 0.3686], ["N", 0.1667, 0.6667, 0.3553], ["N", 0.3333, 1.0, 0.3553], ["N", 0.1667, 0.1667, 0.3553], ["N", 0.3333, 0.5, 0.3553], ["N", 0.5, 0.8333, 0.3553], ["N", 0.5, 0.3333, 0.3553], ["N", 0.6667, 0.6667, 0.3553], ["N", 0.8333, 1.0, 0.3553], ["N", 0.6667, 0.1667, 0.3553], ["N", 0.8333, 0.5, 0.3553], ["N", 0.0, 0.8333, 0.3553], ["N", 1.0, 0.3333, 0.3553], ["H", 0.3333, 1.0, 0.334], ["H", 0.1667, 0.1667, 0.334], ["H", 0.3333, 0.5, 0.334], ["H", 0.5, 0.8333, 0.334], ["H", 0.6667, 0.6667, 0.334], ["H", 0.6667, 0.1667, 0.334], ["H", 0.8333, 0.5, 0.334], ["H", 0.0, 0.8333, 0.334], ["H", 1.0, 0.3333, 0.334], ["Ga", 0.001, 0.4993, 0.0058], ["Ga", 0.1675, 0.8349, 0.0003], ["Ga", 0.0037, 0.0021, 0.9995], ["Ga", 0.1722, 0.333, 0.0001], ["Ga", 0.3368, 0.6682, 0.9998], ["Ga", 0.3344, 0.1661, 0.0014], ["Ga", 0.5039, 0.5029, 0.9991], ["Ga", 0.6719, 0.8344, 0.0011], ["Ga", 0.5003, 0.999, 0.001], ["Ga", 0.6602, 0.3228, 0.9976], ["Ga", 0.8331, 0.6671, 0.9994], ["Ga", 0.8334, 0.1609, 0.9996], ["N", 0.1676, 0.6659, 0.014], ["N", 0.3355, 0.9995, 0.0142], ["N", 0.1681, 0.1674, 0.0149], ["N", 0.3359, 0.5022, 0.0128], ["N", 0.504, 0.8347, 0.0134], ["N", 0.5031, 0.3354, 0.0127], ["N", 0.6685, 0.667, 0.0146], ["N", 0.8377, 0.9985, 0.0142], ["N", 0.6678, 0.1639, 0.0134], ["N", 0.8296, 0.4944, 0.0114], ["N", 0.0008, 0.8325, 0.0128], ["N", 0.0022, 0.3319, 0.0124], ["Ga", 0.1683, 0.6681, 0.0548], ["Ga", 0.3338, 0.0003, 0.0545], ["Ga", 0.1665, 0.1663, 0.0546], ["Ga", 0.3342, 0.5004, 0.0537], ["Ga", 0.5011, 0.8339, 0.0542], ["Ga", 0.5005, 0.3341, 0.0536], ["Ga", 0.6665, 0.6667, 0.0544], ["Ga", 0.8342, 0.9994, 0.0543], ["Ga", 0.6667, 0.1663, 0.0539], ["Ga", 0.8306, 0.4991, 0.0539], ["Ga", 0.9999, 0.8338, 0.0537], ["Ga", 0.0004, 0.3313, 0.0543], ["N", 0.0, 0.5, 0.0675], ["N", 0.1667, 0.8333, 0.0675], ["N", 0.0, 0.0, 0.0675], ["N", 0.1667, 0.3333, 0.0675], ["N", 0.3333, 0.6667, 0.0675], ["N", 0.3333, 0.1667, 0.0675], ["N", 0.5, 0.5, 0.0675], ["N", 0.6667, 0.8333, 0.0675], ["N", 0.5, 0.0, 0.0675], ["N", 0.6667, 0.3333, 0.0675], ["N", 0.8333, 0.6667, 0.0675], ["N", 0.8333, 0.1667, 0.0675], ["Ga", 0.0, 0.5, 0.1084], ["Ga", 0.1667, 0.8333, 0.1084], ["Ga", 0.0, 0.0, 0.1084], ["Ga", 0.1667, 0.3333, 0.1084], ["Ga", 0.3333, 0.6667, 0.1084], ["Ga", 0.3333, 0.1667, 0.1084], ["Ga", 0.5, 0.5, 0.1084], ["Ga", 0.6667, 0.8333, 0.1084], ["Ga", 0.5, 0.0, 0.1084], ["Ga", 0.6667, 0.3333, 0.1084], ["Ga", 0.8333, 0.6667, 0.1084], ["Ga", 0.8333, 0.1667, 0.1084], ["N", 0.1667, 0.6667, 0.1217], ["N", 0.3333, 1.0, 0.1217], ["N", 0.1667, 0.1667, 0.1217], ["N", 0.3333, 0.5, 0.1217], ["N", 0.5, 0.8333, 0.1217], ["N", 0.5, 0.3333, 0.1217], ["N", 0.6667, 0.6667, 0.1217], ["N", 0.8333, 1.0, 0.1217], ["N", 0.6667, 0.1667, 0.1217], ["N", 0.8333, 0.5, 0.1217], ["N", 0.0, 0.8333, 0.1217], ["N", 1.0, 0.3333, 0.1217], ["Ga", 0.1667, 0.6667, 0.1625], ["Ga", 0.3333, 1.0, 0.1625], ["Ga", 0.1667, 0.1667, 0.1625], ["Ga", 0.3333, 0.5, 0.1625], ["Ga", 0.5, 0.8333, 0.1625], ["Ga", 0.5, 0.3333, 0.1625], ["Ga", 0.6667, 0.6667, 0.1625], ["Ga", 0.8333, 1.0, 0.1625], ["Ga", 0.6667, 0.1667, 0.1625], ["Ga", 0.8333, 0.5, 0.1625], ["Ga", 0.0, 0.8333, 0.1625], ["Ga", 1.0, 0.3333, 0.1625], ["N", 0.0, 0.5, 0.1759], ["N", 0.1667, 0.8333, 0.1759], ["N", 0.0, 0.0, 0.1759], ["N", 0.1667, 0.3333, 0.1759], ["N", 0.3333, 0.6667, 0.1759], ["N", 0.3333, 0.1667, 0.1759], ["N", 0.5, 0.5, 0.1759], ["N", 0.6667, 0.8333, 0.1759], ["N", 0.5, 0.0, 0.1759], ["N", 0.6667, 0.3333, 0.1759], ["N", 0.8333, 0.6667, 0.1759], ["N", 0.8333, 0.1667, 0.1759], ["Ga", 0.0, 0.5, 0.2167], ["Ga", 0.1667, 0.8333, 0.2167], ["Ga", 0.0, 0.0, 0.2167], ["Ga", 0.1667, 0.3333, 0.2167], ["Ga", 0.3333, 0.6667, 0.2167], ["Ga", 0.3333, 0.1667, 0.2167], ["Ga", 0.5, 0.5, 0.2167], ["Ga", 0.6667, 0.8333, 0.2167], ["Ga", 0.5, 0.0, 0.2167], ["Ga", 0.6667, 0.3333, 0.2167], ["Ga", 0.8333, 0.6667, 0.2167], ["Ga", 0.8333, 0.1667, 0.2167], ["N", 0.1667, 0.6667, 0.2301], ["N", 0.3333, 1.0, 0.2301], ["N", 0.1667, 0.1667, 0.2301], ["N", 0.3333, 0.5, 0.2301], ["N", 0.5, 0.8333, 0.2301], ["N", 0.5, 0.3333, 0.2301], ["N", 0.6667, 0.6667, 0.2301], ["N", 0.8333, 1.0, 0.2301], ["N", 0.6667, 0.1667, 0.2301], ["N", 0.8333, 0.5, 0.2301], ["N", 0.0, 0.8333, 0.2301], ["N", 1.0, 0.3333, 0.2301], ["H", 0.3333, 1.0, 0.2514], ["H", 0.1667, 0.1667, 0.2514], ["H", 0.3333, 0.5, 0.2514], ["H", 0.5, 0.8333, 0.2514], ["H", 0.6667, 0.6667, 0.2514], ["H", 0.6667, 0.1667, 0.2514], ["H", 0.8333, 0.5, 0.2514], ["H", 0.0, 0.8333, 0.2514], ["H", 1.0, 0.3333, 0.2514], ["Si", 0.675, 0.6729, 0.9506], ["Si", 0.4823, 0.3993, 0.8044], ["O", 0.8027, 0.2053, 0.8045], ["O", 0.4928, 0.151, 0.6692], ["O", 0.4685, 0.9806, 0.9601], ["O", 0.999, 0.1994, 0.6675], ["O", 0.5947, 0.5448, 0.8192], ["O", 0.8224, 0.0147, 0.7754], ["O", 0.8254, 0.1276, 0.9632], ["O", 0.5295, 0.5424, 0.9618], ["Zr", 0.8028, 0.8242, 0.771], ["Zr", 0.77, 0.0004, 0.9317], ["O", 0.7701, 0.2587, 0.6957], ["O", 0.3404, 0.7012, 0.9625], ["O", 0.0123, 0.6813, 0.6731], ["O", 0.1607, 0.4024, 0.769], ["O", 0.0719, 0.3025, 0.8189], ["O", 0.6646, 0.1066, 0.9212], ["O", 0.698, 0.3533, 0.6197], ["Zr", 0.2422, 0.4135, 0.9178], ["O", 0.1869, 0.3307, 0.6229], ["Si", 0.1816, 0.3205, 0.7945], ["O", 0.3048, 0.9016, 0.8688], ["O", 0.9221, 0.0556, 0.9075], ["O", 0.8415, 0.8432, 0.727], ["O", 0.5175, 0.0135, 0.6244], ["Zr", 0.4758, 0.6487, 0.7251], ["O", 0.6829, 0.0272, 0.6652], ["O", 0.8318, 0.6594, 0.7709], ["Zr", 0.0821, 0.9742, 0.7203], ["Si", 0.3192, 0.8247, 0.9501], ["O", 0.7936, 0.4377, 0.6643], ["O", 0.137, 0.9855, 0.6761], ["O", 0.5305, 0.3831, 0.7735], ["O", 0.0351, 0.0343, 0.9618], ["O", 0.1917, 0.402, 0.8781], ["Si", 0.3219, 0.3224, 0.6347], ["O", 0.1078, 0.8743, 0.905], ["O", 0.8548, 0.8923, 0.6742], ["Zr", 0.0435, 0.4457, 0.8809], ["O", 0.5948, 0.866, 0.8997], ["O", 0.5778, 0.5469, 0.7299], ["O", 0.0016, 0.6078, 0.7333], ["O", 0.8205, 0.1808, 0.6225], ["Zr", 0.0083, 0.844, 0.6512], ["O", 0.5894, 0.6692, 0.866], ["O", 0.6844, 0.7015, 0.9173], ["Si", 0.5554, 0.1353, 0.9398], ["O", 0.7416, 0.44, 0.7386], ["O", 0.7361, 0.8075, 0.8211], ["O", 0.3048, 0.302, 0.6688], ["Zr", 0.8647, 0.0513, 0.6447], ["O", 0.2431, 0.9934, 0.8048], ["O", 0.8219, 0.0527, 0.7125], ["O", 0.9789, 0.9353, 0.8092], ["O", 0.4624, 0.2713, 0.8233], ["Zr", 0.1774, 0.6697, 0.6514], ["Si", 0.579, 0.4108, 0.741], ["Si", 0.7349, 0.0957, 0.7788], ["O", 0.1963, 0.3173, 0.9622], ["O", 0.1874, 0.8267, 0.9631], ["Si", 0.8307, 0.4977, 0.6328], ["O", 0.3143, 0.1565, 0.964], ["O", 0.6888, 0.8243, 0.9622], ["O", 0.6229, 0.2632, 0.961], ["Si", 0.1835, 0.1658, 0.9518], ["O", 0.9815, 0.5159, 0.6226], ["O", 0.3455, 0.6921, 0.748], ["Zr", 0.9351, 0.4826, 0.6969], ["O", 0.3426, 0.7906, 0.6726], ["O", 0.416, 0.593, 0.91], ["O", 0.3155, 0.5067, 0.7052], ["O", 0.8747, 0.0689, 0.8401], ["O", 0.3225, 0.1843, 0.6229], ["O", 0.0925, 0.4923, 0.6759], ["Zr", 0.4448, 0.7845, 0.7857], ["Si", 0.8814, 0.9287, 0.8351], ["O", 0.2005, 0.1989, 0.9185], ["Zr", 0.0736, 0.02, 0.8894], ["Si", 0.8732, 0.5519, 0.758], ["Zr", 0.5044, 0.9967, 0.888], ["O", 0.665, 0.8511, 0.6246], ["O", 0.8078, 0.6645, 0.962], ["Si", 0.8284, 0.1978, 0.7202], ["O", 0.3419, 0.4119, 0.8046], ["O", 0.9251, 0.8867, 0.8633], ["Si", 0.9096, 0.2231, 0.8291], ["O", 0.9887, 0.3348, 0.7204], ["O", 0.4513, 0.1122, 0.9145], ["O", 0.2387, 0.6948, 0.7947], ["O", 0.1566, 0.175, 0.7157], ["O", 0.3122, 0.8184, 0.9163], ["O", 0.2672, 0.0044, 0.7208], ["O", 0.9749, 0.9715, 0.6228], ["Zr", 0.5116, 0.86, 0.6478], ["O", 0.5701, 0.9902, 0.7851], ["O", 0.8335, 0.6428, 0.6246], ["Zr", 0.1497, 0.3287, 0.6938], ["Si", 0.192, 0.804, 0.8923], ["Zr", 0.1386, 0.5681, 0.7649], ["Si", 0.5879, 0.675, 0.8324], ["Zr", 0.6724, 0.2027, 0.6544], ["O", 0.542, 0.0968, 0.8547], ["Zr", 0.3518, 0.1608, 0.6923], ["O", 0.0513, 0.9293, 0.7619], ["O", 0.4705, 0.7068, 0.8216], ["O", 0.5943, 0.7471, 0.7652], ["Zr", 0.3582, 0.0847, 0.839], ["O", 0.221, 0.1074, 0.8613], ["O", 0.7512, 0.1798, 0.7497], ["Si", 0.5648, 0.7045, 0.8972], ["O", 0.8984, 0.3077, 0.8556], ["O", 0.9418, 0.4953, 0.78], ["O", 0.464, 0.4634, 0.6246], ["O", 0.1641, 0.1716, 0.7857], ["Si", 0.1222, 0.0114, 0.7905], ["O", 0.6061, 0.7988, 0.698], ["O", 0.1001, 0.6471, 0.8815], ["O", 0.4817, 0.2838, 0.7208], ["Si", 0.7732, 0.8939, 0.7025], ["O", 0.1439, 0.8171, 0.6257], ["O", 0.335, 0.6952, 0.6232], ["O", 0.0745, 0.4301, 0.9214]]}, "definitions": "The barrier for holes is the channel's valence edge less the insulator's, and that for electrons is the insulator's conduction edge less the channel's. By our own rule, the glass's valence edge passes over one filled level for every 20 anions, which in oxides usually puts it 0.2 to 0.7 eV under the highest, and with nitrogen can put it further. Its conduction edge passes over up to as many empty levels that are spread over fewer than ten atoms.", "run_times": ["r²SCAN and HSE06 on the channel's crystal (4 atoms): 11 s on 16 vCPUs (Intel Xeon).", "melt, quench and vibrations of the glass with PET-MAD, 6 runs (108 atoms): 3,154 to 3,234 s each on 4 vCPUs (AMD EPYC).", "r²SCAN relaxation of the glass in the DFT code, 6 runs (108 atoms): 109 to 678 s each on 16 vCPUs (AMD EPYC, Intel Xeon).", "levels of the glass in the DFT code, once with HSE06 and twice with dielectric-dependent PBE0, 6 runs (108 atoms): 219 to 726 s each on 16 vCPUs (AMD EPYC, Intel Xeon).", "melt and quench of the insulator on the channel with PET-MAD, 10 runs (291 atoms): 801 to 1,720 s each on 16 vCPUs (AMD EPYC, Intel Xeon).", "r²SCAN relaxation of the stack in the DFT code, 10 runs (381 atoms): 300 to 501 s each on 16 vCPUs (AMD EPYC, Intel Xeon)."]}